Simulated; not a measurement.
{"formula": "CuMnVO4", "space_group": "Cmcm", "property": "lattice thermal conductivity", "of": {"temperature_K": 600}, "method": {"name": "the phonons' Boltzmann equation with three-phonon, four-phonon and isotope scattering but none by spins, and wave-like tunnelling between branches, on forces from r²SCAN+U", "program": "The DFT code, phono3py 4.13 and FourPhonon 1.3, with our own scripts for the force constants", "known_error": "In our tests near 300 K, some in PBEsol, crystals that were too anharmonic for this method or had imaginary modes came out at 0.3 to 4 times the measured value."}, "notes": ["The forces are those of the antiferromagnetic state that was calculated, at 0 K. Heat that the spins carry is left out, and so is their scattering of phonons. That scattering would lower the lattice's part, above all where the spins are disordered. In our test at 300 K, MnF₂, MnO and MnTe, and NiO and Fe₂O₃ with a U, came out at 0.7 to 1.4 times their measured conductivities, but Cr₂O₃ at 3.4 times.", "An element's sites are numbered in the order in which the structure lists them.", "Wavevectors q are in the reciprocal axes of the conventional cell. After ≡ comes the shortest equivalent one.", "The remaining notes are on the crystal's structure and ground state.", "r²SCAN binds monovalent Cu in oxides too weakly against divalent Cu and the metal, by about 0.1 eV for each Cu atom in our test against measurement. So it makes Cu₂O unstable against CuO and Cu, though the real one is stable.", "In our tests on oxides of divalent Mn or Ni, the gap in r²SCAN with a U was mostly too narrow, by up to 1.8 eV.", "r²SCAN+U can choose the wrong magnetic order, or give one to a crystal that really has none."], "caution": "Some of these results are doubtful; see the notes after them.", "values": {"conductivity_W_per_m_K": null}, "structure": {"cell": {"a": 5.823, "b": 8.725, "c": 6.372}, "sites": [["Cu", "4c", 0, 0.3203, 0.25], ["Mn", "4a", 0, 0, 0], ["V", "4c", 0, 0.6394, 0.25], ["O", "8f", 0, 0.247, 0.5316], ["O", "8g", 0.2447, 0.5204, 0.25]], "relaxed_in": "r²SCAN+U (U = 1.7 eV on Mn and 1 eV on V)", "starting_structure": "a measured one from the Crystallography Open Database"}, "ground_state": {"method": "r²SCAN+U", "program": "dft", "energy_above_hull_meV_per_atom": 25, "magnetic_order": "antiferromagnetic"}, "notes_on_the_results": {"notes": ["The conductivity isn't settled, since at 600 K the calculated widths of its phonons are on average 39.4% of their frequencies, counting none as over 100%, and we trust this perturbation theory only up to 8%. Without four-phonon scattering, whose calculated rates are unsure once they are so high, the mean width would be 17.1%. The fitted force constants give no imaginary phonon.", "The solution itself came to 0.82 W/(m K), as a mean over directions. That and the figures below may be far off, and count as no values. In our tests, crystals that were too anharmonic mostly came out at 0.4 to 0.9 times their measured conductivities, but CuI at 4 times. The force constants were fitted to the forces in 50 randomly displaced supercells, with Born charges found by perturbation theory with PBEsol+U, on the crystal as relaxed in that, with a U of 3.9 eV on Mn and 2.4 eV on V.", "By direction, the solution came to 0.72 W/(m K) along a, 0.72 along b and 1.01 along c.", "The heat capacity is 3.33 MJ/(m³ K). In displacements as large as classical thermal motion's, the cubic forces are 25% of the harmonic ones. The strongest bonds set that figure, which says little of a loosely held atom. Over all the modes, most of which carry little heat, the phonons' widths are on average 39.4% of their frequencies, and would be 17.1% without four-phonon scattering. Four-phonon collisions make 45% of the scattering of those that carry the heat.", "Half of the heat is carried by phonons below 144 cm⁻¹, and nine tenths below 465, in a spectrum that reaches 859 and whose widest gap runs from 480 to 670. Half is carried by free paths of over 0.31 nm, in modes that hold 5.5% of the heat capacity. Half is carried by phonons that are faster than 2.1 km/s, and half by those that live longer than 0.14 ps. These medians follow whichever modes still carry the heat, so more scattering can raise them.", "By frequency, in steps of 100 cm⁻¹ from zero, the shares of the heat are 24, 45, 10, 8, 4, 0, 1 and 5%, with 3% above 800. By branch, counted from the lowest at each wavevector, the first 6 carry 2, 9, 5, 1, 4 and 5%, and the other 36 together 75%.", "These are the 8 modes with the largest shares of the heat on this mesh of 630 wavevectors, each with its number of equivalent wavevectors, its frequency, speed and lifetime, and their joint share: branch 2 at q = (0, 1/5, 0), ×2, 22 cm⁻¹, 2.8 km/s, 4.6 ps, 2.7%; branch 2 at q = (0, 0, 1/7), ×2, 21 cm⁻¹, 2.7 km/s, 4.1 ps, 2.2%; branch 2 at q = (1/9, 0, 0), ×2, 18 cm⁻¹, 2.8 km/s, 3.5 ps, 1.6%; branch 3 at q = (2/9, 2/5, 0), ×4, 52 cm⁻¹, 2.1 km/s, 3.9 ps, 1.5%; branch 3 at q = (1/9, 3/5, 0), ×4, 60 cm⁻¹, 2.0 km/s, 4.0 ps, 1.3%; branch 3 at q = (0, 3/5, 0), ×2, 59 cm⁻¹, 2.0 km/s, 4.7 ps, 0.8%; branch 2 at q = (2/9, 0, 0), ×2, 35 cm⁻¹, 2.6 km/s, 2.6 ps, 0.8%; branch 10 at q = (1/9, 1/5, 2/7), ×8, 135 cm⁻¹, 4.5 km/s, 0.17 ps, 0.6%. The modes nearest Γ also stand for the longer waves that the mesh misses, so their shares, and those of the lowest frequencies, depend on the mesh. The four-phonon rates are sampled at random, so the lifetime and share of a mode that is scattered mostly that way can be far off.", "It would be 48% higher without four-phonon scattering, the same with one isotope of each element, and the same by relaxation times. Tunnelling between modes gives 74% of it, or 0.60 W/(m K), which is left out of the shares of the heat above. In grains of 100 nm, whose walls scatter every phonon, it is 0.81 W/(m K), or 99% as much. Of the heat in those grains, tunnelling aside, half is carried below 145 cm⁻¹ and nine tenths below 468, and the lowest three branches carry 14%. With the bulk crystal's tunnelling, the conductivity within such a grain is 0.72 W/(m K) along a, 0.71 along b and 1.00 along c. Tunnelling isn't calculated again for the mean values without four-phonon scattering, with one isotope of each element and in grains, but is held at 0.60 W/(m K).", "By the fitted force constants, the lowest optical mode at Γ is 39 cm⁻¹, moving the atoms mostly along a, with 70% of its kinetic energy on Cu, 15% on O (11% on O2) and 10% on V; and the lowest mode of the waves that double the cell, at the zone-boundary point q = (1, 0, 0) ≡ (0, 1, 0), is 34 cm⁻¹, moving the atoms mostly along a, with 97% of its kinetic energy on Cu. Under 40 cm⁻¹ the fit can be off by tens of cm⁻¹, and can hide a weak instability.", "At 600 K its phonons are strongly damped. Heat then also shifts their frequencies, which is left out, and can change the value by a third or more.", "A separate calculation of its harmonic spectrum, by frozen waves, found no imaginary mode at its own wavevectors."]}, "run_times": {"this_property": ["Drawing of randomly displaced supercells: 3 s on 4 vCPUs (AMD EPYC).", "r²SCAN+U single point, 54 runs (spin-polarised): from 43 s (112 atoms, 4 k-points) to 4.3 min (140 atoms, 12 k-points) on 16 vCPUs (AMD EPYC), summing to 83 min.", "PBEsol+U single point (28 atoms, 36 k-points, spin-polarised): 28 s on 4 vCPUs (AMD EPYC).", "PBEsol+U single point (28 atoms, 120 k-points, spin-polarised): 14 s on 16 vCPUs (AMD EPYC).", "PBEsol+U relaxation (28 atoms, 36 k-points, spin-polarised, 7 steps): 23 s on 16 vCPUs (AMD EPYC).", "PBEsol+U single point with band energies, 4 runs (28 atoms, 120 k-points, spin-polarised): from 22 s (bands at 25 k-points) to 31 s (bands at 72 k-points) on 16 vCPUs (AMD EPYC), summing to 99 s.", "PBEsol+U DFPT permittivity and Born charges with their ground state (28 atoms, 72 k-points, 288-point k-mesh for the field's response in a reduced basis, spin-polarised): 15 min on 16 vCPUs (AMD EPYC).", "phono3py and FourPhonon, phonon Boltzmann transport with three-phonon scattering and randomly sampled four-phonon processes, after a fit of force constants to given forces (14 atoms, 630 three-phonon q-points): 7.9 min on 16 vCPUs (Intel Xeon).", "Together these used 29 vCPU-hours."]}}